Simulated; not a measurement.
{"title": "On LaF₃(0001), BCl₃ hands one Cl to one La atom that has 2 already, and leaves with one of the surface's halogen atoms", "sort": "barrier of a ligand exchange", "process": "A model of a step in thermal atomic layer etching. Materials and reagents are varied systematically, so this pair needn't be a known or workable etch.", "equation": "F* + BCl₃ → Cl* + BFCl₂", "notation": "A star marks what is bound to the surface. Each gas is the one written molecule, though some would condense or form dimers, as those of Al and Ga do strongly.", "surface": "LaF₃(0001). The reacting atom is one of the top La atoms, chosen for its low coordination. Before any exchange it has 9 F as neighbours, of which no F is terminal. Only paths that hand the ligand to that atom were searched. It already carries 2 Cl in place of as many of the surface's F, in the lowest form that a search with the potential and DFT's relaxations found.", "series": [{"series": "On fluorides and fluorinated surfaces, BCl₃ hands one Cl to a metal atom that has 2 already, and leaves with one of the surface's halogen atoms", "what_changes": "the surface", "here": "LaF₃(0001)"}, {"series": "On LaF₃(0001), a reagent hands one Cl to one La atom that has 2 already, and leaves with one of the surface's halogen atoms", "what_changes": "the reagent", "here": "BCl₃"}, {"series": "On LaF₃(0001), BCl₃ hands one Cl after another to one La atom", "what_changes": "the number that the atom has already", "here": 2}], "method": {"slab": "The slab was cut from the crystal, at r²SCAN+rVV10's lattice, as a stoichiometric and nonpolar one whose ending the learned potential PET-MAD chose. Both its sides were relaxed in r²SCAN+rVV10 before its lowest atoms were held. For this record DFT relaxed all but the 24 held atoms of the slab's 108 (La₂₇Cl₂F₇₉), in a periodic cell of 12.39 by 12.39 Å at 60° (1.33 nm²) that is 27.5 Å high.", "dft": "Plane-wave PAW DFT, with a cutoff of 570 eV (around which the plane waves fade out), the Γ point alone, Gaussian smearing of 0.02 eV and a dipole correction. Each gas is one molecule in a box, at the same cutoff. Structures were converged on r²SCAN+rVV10's own forces, to 0.03 eV/Å unless a doubt says otherwise, by our optimiser, in which a learned potential only chooses the next point. Each energy is then a single point with a search for lower electronic states, magnetic ones included. The values in HSE06-D3(BJ), rev-vdW-DF2, RPBE and ωB97M-V are such single points on r²SCAN+rVV10's structures, and not those methods' own minima or saddles. RPBE has no dispersion term, so can put a state that dispersion binds, as it does a large adsorbed molecule, far too high.", "search": "Paths were searched with the potential PET-MAD (PET-MAD-S 1.6, learned from r²SCAN without spin), with D3(BJ) added. From 48 choices of reacting atoms it relaxed 222 poses with the bonds half made, tried to climb from 39 of them to saddles, and drove the bonds from 20 other starts, and found 37 paths, repeats included. The choices were of these sorts: B goes to a bridging F of the same La atom; B goes to a bridging F that isn't bonded to that La atom. 4 of the lowest paths were then tried in the DFT run that was kept. The record gives one that runs downhill from the gas if there is one, and otherwise the lowest, preferring those without side reactions. Each saddle has a negative curvature in DFT, and was followed down on both sides. A lower path, or another reaction altogether, may exist. Where a path's products lie above its saddle, it was ranked mostly by their energy in the potential. The chosen path began with the reagent's centre already on the anion, so DFT also sought the way there, by drawing that bond apart. The potential also searched for deeper bound states, from about 30 starts in which the ligand had already passed.", "zero_point_terms": "They are harmonic, from the vibrations of 7 atoms at and around the reacting bonds, with all the others held.", "warnings": "The optimiser's points go through the program's interface for dynamics, which can warn of a trajectory's energy whenever the search jumps to an unrelated structure. A real change of electronic state at a given structure shows against its single point, and is then listed as a doubt."}, "known_errors": ["This sort missed our check against the temperatures at which chlorosilanes begin to exchange Cl for F on fluoride powders, which tests only an order. Over 14 cases, the path's highest point over the free reagent in r²SCAN+rVV10 put 16 of 22 like pairs (73%) in the measured order, where the mark was 75% and chance gives 50%. No other reagent or sort of surface was tested. Si(CH₃)₄, which doesn't react, lay above SiCl₄ on 5 of the 5 fluorides that have both values, where the mark was 5 of 6. No single step's measured barrier was found.", "A search with twice the effort and another seed led DFT to a highest saddle or a product over 0.1 eV lower in 8 of 28 repeated cases (by up to 1.19 eV), and to another sort of outcome in 3. On bare oxides alone, it found a lower one in 4 of 7. A finer k-mesh changed 14 cases' energies by 0.003 eV on average (0.4% of their mean size), and by at most 0.01.", "Molecules and crystals passed our check of the changes between like cases, against measured or tabulated enthalpies, which include the vibrations that these energies lack. r²SCAN+rVV10's mean errors, with their shares of the enthalpies' mean size, were 0.17 eV (5%) for 19 sublimations of halides, 0.10 eV (9%) for 13 gaseous dimers and adducts, 0.31 eV (33%) for 9 gas reactions that each exchange two to four F for Cl (half of it from InF₃ alone) and 0.33 eV (35%) for 4 reactions that form gaseous acetylacetonates. In the first two groups its values mostly lie above the enthalpies. On r²SCAN+rVV10's structures the four shares were 4, 8, 50 and 52% in HSE06-D3(BJ); 11, 10, 39 and 46% in rev-vdW-DF2; 43, 42, 41 and 53% in RPBE; 4, 5, 35 and 24% in ωB97M-V.", "Energies are electronic ones, extrapolated to no smearing, with no zero-point, thermal or entropy terms and no spin–orbit coupling. They hold for this slab and coverage, and the slab's size wasn't varied for this case."], "doubts": ["Some of these results are doubtful; see the notes after them."], "reacting_bonds": {"site_and_mechanism": "B goes to a bridging F of the same La atom", "bonds_to_form": ["Cl112–La27", "B109–F97"], "bonds_to_break": ["B109–Cl112"], "bonds_free_to_break_or_stay": ["F97–La27"]}, "outcome": "4 saddles were found on the path. This path's largest rise is from intermediate 1 to the products apart. Off this path, a larger rise is the leaving molecule's desorption (with any later settling of the surface), after the exchange, from the most strongly bound state that a separate search found.", "values": [{"quantity": "barrier", "definition": "The energy of saddle 2 less that of intermediate 1. It's the path's largest rise from a minimum to a later saddle. Each method takes its own largest such value, among the sound states that it calculated, so in HSE06-D3(BJ), rev-vdW-DF2, RPBE and ωB97M-V it's from intermediate 1 to saddle 3.", "eV": {"r²SCAN+rVV10": 0.28, "HSE06-D3(BJ)": 0.26, "rev-vdW-DF2": 0.26, "RPBE": 0.17, "ωB97M-V": 0.31}, "agreement": "The slab's 4 methods with dispersion span 0.05 eV, or 18% of r²SCAN+rVV10's value.", "zero_point_term_to_add_eV": {"r²SCAN+rVV10": 0.0}}, {"quantity": "saddle's energy from the gas", "definition": "The energy of saddle 2 less that of the reactants apart. It's negative where the saddle lies below the gas's level. Each method takes its own largest such value, among the sound states that it calculated, so in HSE06-D3(BJ), rev-vdW-DF2 and RPBE it's from the reactants apart to saddle 3.", "eV": {"r²SCAN+rVV10": -0.95, "HSE06-D3(BJ)": -1.08, "rev-vdW-DF2": -0.75, "RPBE": 0.14, "ωB97M-V": -1.02}, "agreement": "The slab's 4 methods with dispersion agree on the sign, and span 0.33 eV, or 35% of r²SCAN+rVV10's value. RPBE, without dispersion, has the opposite sign to r²SCAN+rVV10.", "zero_point_term_to_add_eV": {"r²SCAN+rVV10": 0.04}}, {"quantity": "reverse barrier", "definition": "The energy of saddle 2 less that of the path's end. It's the largest such rise on the way back from the path's end. Each method takes its own largest such value, among the sound states that it calculated, so in HSE06-D3(BJ), rev-vdW-DF2 and RPBE it's from the path's end to saddle 3.", "eV": {"r²SCAN+rVV10": 0.21, "HSE06-D3(BJ)": 0.2, "rev-vdW-DF2": 0.21, "RPBE": 0.4, "ωB97M-V": 0.22}, "agreement": "The slab's 4 methods with dispersion span 0.02 eV, or 10% of r²SCAN+rVV10's value.", "zero_point_term_to_add_eV": {"r²SCAN+rVV10": 0.0}}, {"quantity": "largest rise", "definition": "Each method's own largest rise from one state to a later one, between the reactants and the products, among the path's states that it calculated. In r²SCAN+rVV10 it's from intermediate 1 to the products apart.", "eV": {"r²SCAN+rVV10": 0.51, "HSE06-D3(BJ)": 0.54, "rev-vdW-DF2": 0.38, "RPBE": 0.17, "ωB97M-V": 0.53}, "agreement": "The slab's 4 methods with dispersion span 0.16 eV, or 31% of r²SCAN+rVV10's value.", "zero_point_term_to_add_eV": {"r²SCAN+rVV10": -0.02}}, {"quantity": "adsorption energy", "definition": "The energy of intermediate 1 less that of the reactants apart. It's negative where the gas binds. That state is a chemically bound adduct, with B109–F97 formed. Only places near the reacting sites were searched.", "eV": {"r²SCAN+rVV10": -1.23, "HSE06-D3(BJ)": -1.35, "rev-vdW-DF2": -1.0, "RPBE": -0.04, "ωB97M-V": -1.32}, "agreement": "The slab's 4 methods with dispersion agree on the sign, and span 0.35 eV, or 28% of r²SCAN+rVV10's value. RPBE, without dispersion, has the same sign as r²SCAN+rVV10.", "zero_point_term_to_add_eV": {"r²SCAN+rVV10": 0.04}}, {"quantity": "reaction energy", "definition": "The energy of the products apart less that of the reactants apart. It's negative where the step releases energy. The surface after was relaxed from this path's end, and may not be in its lowest form.", "eV": {"r²SCAN+rVV10": -0.72, "HSE06-D3(BJ)": -0.81, "rev-vdW-DF2": -0.62, "RPBE": -0.43, "ωB97M-V": -0.79}, "agreement": "The slab's 4 methods with dispersion agree on the sign, and span 0.19 eV, or 26% of r²SCAN+rVV10's value. RPBE, without dispersion, has the same sign as r²SCAN+rVV10.", "zero_point_term_to_add_eV": {"r²SCAN+rVV10": 0.03}}, {"quantity": "reaction energy before anything leaves", "definition": "The energy of the path's end less that of the reactants apart.", "eV": {"r²SCAN+rVV10": -1.16, "HSE06-D3(BJ)": -1.28, "rev-vdW-DF2": -0.96, "RPBE": -0.27, "ωB97M-V": -1.24}, "agreement": "The slab's 4 methods with dispersion agree on the sign, and span 0.32 eV, or 28% of r²SCAN+rVV10's value. RPBE, without dispersion, has the same sign as r²SCAN+rVV10.", "zero_point_term_to_add_eV": {"r²SCAN+rVV10": 0.04}}, {"quantity": "desorption energy of what leaves", "definition": "The energy of the products apart less that of the path's end. It includes the surface's relaxation afterwards, and no barrier to it was searched for.", "eV": {"r²SCAN+rVV10": 0.44, "HSE06-D3(BJ)": 0.48, "rev-vdW-DF2": 0.34, "RPBE": -0.17, "ωB97M-V": 0.44}, "agreement": "The slab's 4 methods with dispersion agree on the sign, and span 0.14 eV, or 32% of r²SCAN+rVV10's value. RPBE, without dispersion, has the opposite sign to r²SCAN+rVV10.", "zero_point_term_to_add_eV": {"r²SCAN+rVV10": -0.01}}, {"quantity": "energy of the deepest bound state that a separate search found", "definition": "From the reactants apart. The potential proposed it, and DFT relaxed it. The way into it wasn't calculated. In it the exchange is done, and the molecule that is to leave is still adsorbed. It has the bonds La7–F97 2.60, La14–Cl112 2.88, La15–Cl112 3.05, La16–Cl110 3.08, La27–Cl112 3.13, F91–B109 1.47, F97–B109 1.40, B109–Cl110 1.87 and B109–Cl111 1.79 Å.", "eV": {"r²SCAN+rVV10": -1.95, "HSE06-D3(BJ)": -2.06, "rev-vdW-DF2": -1.59, "RPBE": -0.5, "ωB97M-V": -2.05}, "agreement": "The slab's 4 methods with dispersion agree on the sign, and span 0.47 eV, or 24% of r²SCAN+rVV10's value. RPBE, without dispersion, has the same sign as r²SCAN+rVV10."}, {"quantity": "rise from that state", "definition": "The energy of the leaving gas and the surface after the step, less that state's. It is the leaving molecule's desorption (with any later settling of the surface), after the exchange, from the most strongly bound state that a separate search found. It matters only if the molecule reaches that state. The other values count from the path's own states.", "eV": {"r²SCAN+rVV10": 1.22, "HSE06-D3(BJ)": 1.25, "rev-vdW-DF2": 0.97, "RPBE": 0.07, "ωB97M-V": 1.25}, "agreement": "The slab's 4 methods with dispersion span 0.28 eV, or 23% of r²SCAN+rVV10's value."}], "rate_constants": {"about": "log₁₀ of rates in s⁻¹ over one saddle at one site, by harmonic transition-state theory. Each takes its method's energies, and r²SCAN+rVV10's quantum vibrations of the atoms that the zero-point terms cover, with those under 50 cm⁻¹ raised to that. The spread is that of the methods with dispersion. It isn't the whole error, since tunnelling, other paths, anharmonic motion and the other atoms' entropy are left out. None is given where a barrier is too low for the theory, or from a molecule that the method binds by under 3kT. They haven't been checked against measurements, and aren't rates of growth or etching.", "tables": [{"of": "From intermediate 1 over saddle 2. The molecule can desorb instead, so this doesn't rank gases by how readily they react. The products lie above this saddle, so the whole step can be far slower. In HSE06-D3(BJ) another of the path's rises is larger, so there the step can be slower than this.", "rates": [{"celsius": 150, "log10_per_second": {"r²SCAN+rVV10": 9.1, "HSE06-D3(BJ)": 10.0, "rev-vdW-DF2": 9.7, "RPBE": null, "ωB97M-V": 8.9}, "spread_in_decades": 1.1}, {"celsius": 250, "log10_per_second": {"r²SCAN+rVV10": 9.8, "HSE06-D3(BJ)": 10.5, "rev-vdW-DF2": 10.2, "RPBE": null, "ωB97M-V": 9.5}, "spread_in_decades": 1.0}, {"celsius": 350, "log10_per_second": {"r²SCAN+rVV10": 10.2, "HSE06-D3(BJ)": 10.8, "rev-vdW-DF2": 10.6, "RPBE": null, "ωB97M-V": 10.0}, "spread_in_decades": 0.8}]}, {"of": "Backwards from the path's end over saddle 2. The molecule can desorb instead, so this doesn't rank gases by how readily they react. In HSE06-D3(BJ) another of the path's rises is larger, so there the step can be slower than this.", "rates": [{"celsius": 150, "log10_per_second": {"r²SCAN+rVV10": 8.9, "HSE06-D3(BJ)": 9.7, "rev-vdW-DF2": 9.2, "RPBE": null, "ωB97M-V": 8.8}, "spread_in_decades": 0.9}, {"celsius": 250, "log10_per_second": {"r²SCAN+rVV10": 9.4, "HSE06-D3(BJ)": 10.0, "rev-vdW-DF2": 9.6, "RPBE": null, "ωB97M-V": 9.3}, "spread_in_decades": 0.7}, {"celsius": 350, "log10_per_second": {"r²SCAN+rVV10": 9.6, "HSE06-D3(BJ)": 10.2, "rev-vdW-DF2": 9.8, "RPBE": null, "ωB97M-V": 9.6}, "spread_in_decades": 0.6}]}]}, "notes": ["Where two minima follow each other on the path, the saddle between them wasn't located. They can differ in conformation or in bonding.", "The bond B109–F97 is already made at the path's start, so the reagent is chemically bound there. Any barrier on the way into that adduct is unknown.", "The first search's path had its top at -0.95 eV from the reactants apart in r²SCAN+rVV10, and a saddle at which none of the step's bonds was clearly changing. So the search was repeated from another seed. That gave a path whose saddles and end reach -0.77 eV, and whose reaction energy is -0.72 eV. It may have had no saddle, or a higher start. It was less sound or not clearly better, so this record gives the first. The first's reaction energy is -0.72 eV."], "states": {"about": "All of these are r²SCAN+rVV10's, unless a key names another method. An atom's number is its place in the cell, and a bonded neighbour is any atom within about 1.3 times the sum of the covalent radii, which at a saddle can be a mere contact. Energies count from the surface before the step, with any arriving gas far away. An imaginary wavenumber is from DFT's curvature along a direction that the optimiser's model gave, so its size is a lower limit. Stiff vibrations are the harmonic ones above 1300 cm⁻¹, of the atoms around the reacting bonds alone. A slab's gap and edges are those of the whole thin slab at its k-points, surface states and underside included, so they aren't the material's own. Where a molecule has no bound empty level, its LUMO is a state of its box. The dipole is the whole cell's, and is positive where its positive end is on top.", "in_order": [{"state": "the surface before the step", "is": "a minimum", "lengths_Å": {"F97–La27": 2.41}, "bonded_neighbours_Å": {"La27": "F97 2.41, F82 2.43, F84 2.43, F74 2.44, F85 2.45, F86 2.53, F83 2.63, Cl107 2.92, Cl108 3.10", "F97": "La14 2.36, La27 2.41"}, "bader_charges_e": {"La27": 2.35, "F97": -0.79}, "gap_eV": {"r²SCAN+rVV10": 5.87, "HSE06-D3(BJ)": 7.6}, "band_edges_from_the_vacuum_eV": {"r²SCAN+rVV10": {"highest_filled": -8.33, "lowest_empty": -2.46}, "HSE06-D3(BJ)": {"highest_filled": -8.98, "lowest_empty": -1.37}}, "dipole_e_Å": -0.29}, {"state": "the arriving gas", "is": "a molecule of BCl₃", "lengths_Å": {"B109–Cl112": 1.74}, "bonded_neighbours_Å": {"B109": "Cl110 1.74, Cl111 1.74, Cl112 1.74", "Cl112": "B109 1.74"}, "bader_charges_e": {"B109": 2.12, "Cl112": -0.71}, "homo_lumo_gap_eV": {"r²SCAN+rVV10": 5.6, "HSE06-D3(BJ)": 6.52}}, {"state": "the path's start", "is": "a minimum", "energy_eV": -1.2, "lengths_Å": {"Cl112–La27": 4.33, "B109–F97": 1.47, "B109–Cl112": 1.79, "F97–La27": 2.64}, "bonded_neighbours_Å": {"La27": "8 F at 2.39 to 3.07, Cl107 2.91, Cl108 3.05", "F97": "B109 1.47, La27 2.64, La14 2.69", "B109": "F97 1.47, Cl112 1.79, Cl111 1.86, Cl110 1.87", "Cl112": "B109 1.79"}, "bader_charges_e": {"La27": 2.34, "F97": -0.87, "B109": 2.18, "Cl112": -0.72, "sum over the atoms from the gas": 0.06}, "gap_eV": {"r²SCAN+rVV10": 4.85, "HSE06-D3(BJ)": 6.6}, "dipole_e_Å": -0.7, "other_bonds_since_the_reactants": "La14–Cl110 and La15–Cl111 formed"}, {"state": "saddle 1", "is": "a saddle", "energy_eV": -1.19, "lengths_Å": {"Cl112–La27": 4.36, "B109–F97": 1.47, "B109–Cl112": 1.79, "F97–La27": 2.64}, "angles_deg": {"B109–Cl112–La27": 64, "F97–La27–Cl112": 35, "Cl112–B109–F97": 110, "La27–F97–B109": 145}, "imaginary_wavenumber_per_cm": 33, "bonded_neighbours_Å": {"La27": "F74 2.39, F82 2.40, F84 2.42, F86 2.43, F85 2.44, F83 2.58, F97 2.64, Cl107 2.89, Cl108 3.07", "F97": "B109 1.47, La27 2.64, La14 2.69", "B109": "F97 1.47, Cl112 1.79, Cl111 1.86, Cl110 1.87", "Cl112": "B109 1.79"}, "bader_charges_e": {"La27": 2.34, "F97": -0.87, "B109": 2.18, "Cl112": -0.72}, "gap_eV": {"r²SCAN+rVV10": 4.88, "HSE06-D3(BJ)": 6.65}, "dipole_e_Å": -0.67, "other_bonds_since_the_reactants": "La14–Cl110 and La15–Cl111 formed"}, {"state": "intermediate 1", "is": "a minimum", "energy_eV": -1.23, "lengths_Å": {"Cl112–La27": 4.38, "B109–F97": 1.46, "B109–Cl112": 1.79, "F97–La27": 2.64}, "bonded_neighbours_Å": {"La27": "8 F at 2.38 to 3.07, Cl107 2.89, Cl108 3.07", "F97": "B109 1.46, La27 2.64, La14 2.70", "B109": "F97 1.46, Cl112 1.79, Cl111 1.86, Cl110 1.88", "Cl112": "B109 1.79"}, "bader_charges_e": {"La27": 2.35, "F97": -0.87, "B109": 2.18, "Cl112": -0.72}, "gap_eV": {"r²SCAN+rVV10": 4.87, "HSE06-D3(BJ)": 6.72}, "dipole_e_Å": -0.64, "other_bonds_since_the_reactants": "La5–F92, La7–F90, La14–Cl110, La15–Cl111 and La16–F91 formed"}, {"state": "saddle 2", "is": "a saddle", "energy_eV": -0.95, "lengths_Å": {"Cl112–La27": 3.12, "B109–F97": 1.41, "B109–Cl112": 1.86, "F97–La27": 4.07}, "angles_deg": {"B109–Cl112–La27": 116, "F97–La27–Cl112": 41, "Cl112–B109–F97": 107, "La27–F97–B109": 89}, "imaginary_wavenumber_per_cm": 26, "bonded_neighbours_Å": {"La27": "F86 2.43, F74 2.43, F82 2.45, F85 2.46, F84 2.47, F83 2.56, F96 2.95, Cl107 2.90, Cl108 3.08, Cl112 3.12", "F97": "B109 1.41, La15 2.52", "B109": "F97 1.41, Cl111 1.79, Cl112 1.86, Cl110 1.92", "Cl112": "B109 1.86, La27 3.12"}, "bader_charges_e": {"La27": 2.33, "F97": -0.87, "B109": 2.19, "Cl112": -0.71}, "gap_eV": {"r²SCAN+rVV10": 4.73, "HSE06-D3(BJ)": 6.53}, "dipole_e_Å": -0.8, "other_bonds_since_the_reactants": "La5–F92, La7–F90, La14–Cl110, La15–F97 and La16–F91 formed, and La14–F91 and La14–F97 parted"}, {"state": "intermediate 2", "is": "a minimum", "energy_eV": -0.95, "lengths_Å": {"Cl112–La27": 3.08, "B109–F97": 1.41, "B109–Cl112": 1.87, "F97–La27": 4.18}, "other_bonds_since_the_reactants": "La5–F92, La7–F90, La14–Cl110, La15–F97 and La16–F91 formed, and La14–F91 and La14–F97 parted"}, {"state": "intermediate 3", "is": "a minimum", "energy_eV": -1.02, "lengths_Å": {"Cl112–La27": 3.13, "B109–F97": 1.38, "B109–Cl112": 2.11, "F97–La27": 4.47}, "other_bonds_since_the_reactants": "La5–F92, La7–F90, La14–Cl112, La15–F97 and La16–F91 formed, and La14–F97 parted"}, {"state": "saddle 3", "is": "a saddle", "energy_eV": -0.97, "lengths_Å": {"Cl112–La27": 3.08, "B109–F97": 1.38, "B109–Cl112": 2.15, "F97–La27": 4.55}, "angles_deg": {"B109–Cl112–La27": 131, "F97–La27–Cl112": 36, "Cl112–B109–F97": 100, "La27–F97–B109": 91}, "imaginary_wavenumber_per_cm": 28, "bonded_neighbours_Å": {"La27": "F74 2.41, F82 2.41, F84 2.43, F85 2.44, F86 2.44, F83 2.55, Cl107 2.91, Cl108 3.08, Cl112 3.08", "F97": "B109 1.38, La15 2.58", "B109": "F97 1.38, Cl111 1.77, Cl110 1.81, Cl112 2.15", "Cl112": "B109 2.15, La14 2.96, La27 3.08"}, "bader_charges_e": {"La27": 2.32, "F97": -0.86, "B109": 2.19, "Cl112": -0.68}, "gap_eV": {"r²SCAN+rVV10": 4.94, "HSE06-D3(BJ)": 6.8}, "dipole_e_Å": -0.69, "other_bonds_since_the_reactants": "La14–Cl112 and La15–F97 formed, and La14–F97 parted"}, {"state": "intermediate 4", "is": "a minimum", "energy_eV": -1.11, "lengths_Å": {"Cl112–La27": 3.02, "B109–F97": 1.32, "B109–Cl112": 3.04, "F97–La27": 5.39}, "other_bonds_since_the_reactants": "La14–Cl112 and La15–Cl112 formed, and La14–F97 parted"}, {"state": "saddle 4", "is": "a saddle", "energy_eV": -0.98, "lengths_Å": {"Cl112–La27": 3.03, "B109–F97": 1.32, "B109–Cl112": 3.11, "F97–La27": 6.05}, "angles_deg": {"B109–Cl112–La27": 161, "F97–La27–Cl112": 15, "Cl112–B109–F97": 83, "La27–F97–B109": 84}, "imaginary_wavenumber_per_cm": 24, "bonded_neighbours_Å": {"La27": "F82 2.41, F84 2.42, F74 2.42, F85 2.46, F86 2.47, F83 2.54, Cl107 2.90, Cl112 3.03, Cl108 3.11", "F97": "B109 1.32", "B109": "F97 1.32, Cl111 1.74, Cl110 1.75", "Cl112": "La14 2.92, La27 3.03, La15 3.15"}, "bader_charges_e": {"La27": 2.32, "F97": -0.85, "B109": 2.27, "Cl112": -0.74}, "gap_eV": {"r²SCAN+rVV10": 5.69, "HSE06-D3(BJ)": 7.38}, "dipole_e_Å": -0.38, "other_bonds_since_the_reactants": "La14–Cl112 and La15–Cl112 formed, and La14–F97 parted"}, {"state": "intermediate 5", "is": "a minimum", "energy_eV": -1.13, "lengths_Å": {"Cl112–La27": 3.05, "B109–F97": 1.32, "B109–Cl112": 3.11, "F97–La27": 6.27}, "other_bonds_since_the_reactants": "La14–Cl112 and La15–Cl112 formed, and La14–F97 parted"}, {"state": "the path's end", "is": "a minimum", "energy_eV": -1.16, "lengths_Å": {"Cl112–La27": 3.1, "B109–F97": 1.33, "B109–Cl112": 3.64, "F97–La27": 7.09}, "bonded_neighbours_Å": {"La27": "F82 2.41, F84 2.41, F74 2.43, F85 2.45, F86 2.47, F83 2.53, Cl107 2.90, Cl112 3.10, Cl108 3.11", "F97": "B109 1.33, La3 2.75", "B109": "F97 1.33, Cl111 1.73, Cl110 1.73", "Cl112": "La14 2.92, La27 3.10, La15 3.12"}, "bader_charges_e": {"La27": 2.33, "F97": -0.85, "B109": 2.27, "Cl112": -0.75}, "gap_eV": {"r²SCAN+rVV10": 5.71, "HSE06-D3(BJ)": 6.85}, "dipole_e_Å": -0.25, "other_bonds_since_the_reactants": "La3–F97, La14–Cl112 and La15–Cl112 formed, and La14–F97 parted"}, {"state": "the surface after the step", "is": "a minimum", "lengths_Å": {"Cl112–La27": 3.08}, "bonded_neighbours_Å": {"La27": "F82 2.41, F84 2.42, F74 2.43, F85 2.46, F86 2.48, F83 2.52, Cl107 2.90, Cl112 3.08, Cl108 3.12", "Cl112": "La14 2.91, La27 3.08, La15 3.09"}, "bader_charges_e": {"La27": 2.33, "Cl112": -0.74}, "gap_eV": {"r²SCAN+rVV10": 5.71, "HSE06-D3(BJ)": 7.45}, "band_edges_from_the_vacuum_eV": {"r²SCAN+rVV10": {"highest_filled": -8.34, "lowest_empty": -2.63}, "HSE06-D3(BJ)": {"highest_filled": -8.97, "lowest_empty": -1.52}}, "dipole_e_Å": -0.4, "other_bonds_since_the_reactants": "La14–Cl112 and La15–Cl112 formed"}, {"state": "the leaving gas", "is": "a molecule of BCl₂F", "lengths_Å": {"B109–F97": 1.31}, "stiff_vibrations_per_cm": [1324], "bonded_neighbours_Å": {"F97": "B109 1.31", "B109": "F97 1.31, Cl110 1.74, Cl111 1.74"}, "bader_charges_e": {"F97": -0.84, "B109": 2.27}, "homo_lumo_gap_eV": {"r²SCAN+rVV10": 6.59, "HSE06-D3(BJ)": 7.53}}]}, "structures": {"about": "Positions in Å of the reacting groups and the atoms that hold them, with the vacuum along +z. The minima and saddles are r²SCAN+rVV10's. The slab is periodic in its plane, so two bonded atoms may be printed a cell apart.", "the path's start": "La3 -2.06 -1.35 14.51; La14 2.19 -1.22 14.52; La15 -0.17 2.45 14.52; La27 4.07 2.48 14.45; F97 2.53 1.00 16.01; B109 2.01 0.85 17.38; Cl110 1.55 -0.95 17.49; Cl111 0.48 1.91 17.45; Cl112 3.25 1.36 18.56", "saddle 1": "La3 -2.09 -1.36 14.48; La14 2.19 -1.22 14.50; La15 -0.16 2.48 14.51; La27 4.08 2.46 14.47; F97 2.56 0.96 16.03; B109 2.03 0.81 17.38; Cl110 1.60 -1.01 17.48; Cl111 0.47 1.83 17.44; Cl112 3.24 1.33 18.59", "saddle 2": "La3 -2.14 -1.35 14.44; La14 2.01 -1.17 14.44; La15 -0.13 2.49 14.49; La27 4.17 2.42 14.58; F97 0.77 1.32 16.53; B109 1.57 0.92 17.63; Cl110 1.87 -0.96 17.38; Cl111 0.76 1.23 19.19; Cl112 3.21 1.77 17.47", "saddle 3": "La3 -2.09 -1.33 14.51; La14 2.18 -1.25 14.48; La15 -0.15 2.49 14.50; La27 4.07 2.46 14.49; F97 0.30 2.19 17.03; B109 0.87 1.19 17.78; Cl110 -0.06 -0.36 17.73; Cl111 1.48 1.71 19.36; Cl112 2.61 0.77 16.60", "saddle 4": "La3 -2.09 -1.27 14.52; La14 2.15 -1.27 14.52; La15 -0.07 2.44 14.51; La27 4.04 2.49 14.48; F97 -0.57 0.99 18.09; B109 0.35 0.34 18.77; Cl110 0.49 -1.39 18.55; Cl111 1.32 1.19 19.93; Cl112 2.10 1.04 16.31", "the path's end": "La3 -2.09 -1.28 14.54; La14 2.13 -1.27 14.51; La15 -0.07 2.45 14.50; La27 4.03 2.49 14.49; F97 -1.68 -0.73 17.20; B109 -0.82 -0.37 18.15; Cl110 0.35 -1.54 18.69; Cl111 -0.95 1.22 18.82; Cl112 2.01 1.01 16.32", "the deeper bound state": "La7 6.16 -1.13 14.49; La14 2.00 -1.24 14.47; La15 -0.05 2.44 14.49; La16 4.10 -4.94 14.51; La27 4.03 2.47 14.50; F74 4.33 2.18 12.11; F82 3.84 4.57 13.28; F83 2.02 1.58 13.30; F84 4.09 0.06 14.13; F85 1.99 3.71 14.98; F86 6.21 3.60 14.10; F91 4.04 -1.75 16.05; F97 6.07 -1.91 16.97; Cl107 5.97 1.37 16.29; Cl108 4.36 5.01 16.27; B109 4.73 -2.16 17.28; Cl110 4.46 -4.01 17.42; Cl111 4.12 -1.25 18.69; Cl112 1.93 0.99 16.29"}, "notes_on_the_results": {"doubts": ["By intermediate 1, La7–F90 formed too. The equation doesn't show that, and the energies include it.", "At saddle 2 none of the step's own bonds is clearly forming or breaking: each is either well beyond a bond's length or little changed by the unstable mode, in which F97 moves most. So it's either a very loose saddle or that of another motion on the way, such as a group's turning. Values that rest on it are this path's, and a better path may lie lower.", "The scan of the way into the adduct rose to about the highest given state's energy or above, and the way in from beyond its end wasn't calculated. So a higher saddle further out isn't ruled out."]}, "run_times": ["search for low forms with the learned potential PET-MAD and D3(BJ), 3 runs (108 atoms): 1,321 to 1,923 s each on 16 vCPUs (AMD EPYC).", "r²SCAN+rVV10 relaxation, with the learned potential PET-MAD choosing the steps, 18 runs (108 to 112 atoms): 36 to 256 s each on 16 vCPUs (AMD EPYC, Intel Xeon).", "r²SCAN+rVV10 single point, with a search for lower electronic states, 32 runs (108 to 112 atoms): 63 to 273 s each on 16 vCPUs (AMD EPYC, AMD EPYC 9755, Intel Xeon, Intel Xeon 6975P-C).", "search for a molecule's low forms with the learned potential OrbMol-v2, 2 runs (4 atoms): 10 to 11 s each on 8 vCPUs (AMD EPYC).", "search for the step's paths with the learned potential PET-MAD and D3(BJ), 2 runs (112 atoms): 4,704 to 7,102 s each on 16 vCPUs (AMD EPYC, Intel Xeon).", "r²SCAN+rVV10 relaxation of a molecule in the DFT code, with the learned potential PET-MAD choosing the steps, 4 runs (4 atoms): 12 to 18 s each on 8 vCPUs (AMD EPYC).", "r²SCAN+rVV10 single point of a molecule in the DFT code, with a search for lower electronic states, 6 runs (4 atoms): 17 to 38 s each on 8 vCPUs (AMD EPYC, AMD EPYC 9755, Intel Xeon).", "r²SCAN+rVV10 search for saddles and their ends in the DFT code, with the learned potential PET-MAD choosing the steps, 4 runs (112 atoms): 586 to 7,880 s each on 16 vCPUs (AMD EPYC, Intel Xeon).", "rev-vdW-DF2 single point of a molecule in the DFT code, with a search for lower electronic states, 5 runs (4 atoms): 12 to 36 s each on 8 vCPUs (AMD EPYC, Intel Xeon).", "RPBE single point of a molecule in the DFT code, with a search for lower electronic states, 5 runs (4 atoms): 7 to 18 s each on 8 vCPUs (AMD EPYC, Intel Xeon).", "HSE06-D3(BJ) single point of a molecule in the DFT code, with a search for lower electronic states, 5 runs (4 atoms): 13 to 36 s each on 8 vCPUs (AMD EPYC, Intel Xeon).", "ωB97M-V single point of a molecule in the DFT code, with a search for lower electronic states, 5 runs (4 atoms): 33 to 93 s each on 8 vCPUs (AMD EPYC).", "rev-vdW-DF2 single point, with a search for lower electronic states, 5 runs (108 to 112 atoms): 46 to 138 s each on 16 vCPUs (AMD EPYC, Intel Xeon).", "RPBE single point, with a search for lower electronic states, 5 runs (108 to 112 atoms): 44 to 176 s each on 16 vCPUs (AMD EPYC, Intel Xeon).", "HSE06-D3(BJ) single point, with a search for lower electronic states, 3 runs (108 to 112 atoms): 15 to 19 s each on one H100.", "ωB97M-V single point, with a search for lower electronic states, 2 runs (108 to 112 atoms): 37 to 39 s each on one H100.", "rev-vdW-DF2 single points on 8 structures in the DFT code, with a search for lower electronic states (112 atoms): 587 s on 16 vCPUs (Intel Xeon).", "RPBE single points on 8 structures in the DFT code, with a search for lower electronic states (112 atoms): 683 s on 16 vCPUs (Intel Xeon).", "HSE06-D3(BJ) single points on 8 structures in the DFT code, with a search for lower electronic states (112 atoms): 121 s on one H100.", "ωB97M-V single points on 8 structures in the DFT code, with a search for lower electronic states (112 atoms): 317 s on one H100.", "r²SCAN+rVV10 force constants by finite differences in the DFT code, 13 runs (108 to 112 atoms): 195 to 1,215 s each on 16 vCPUs (AMD EPYC, AMD EPYC 9755, Intel Xeon).", "r²SCAN+rVV10 force constants by finite differences in the DFT code, 3 runs (4 atoms): 57 to 75 s each on 8 vCPUs (AMD EPYC, Intel Xeon).", "rev-vdW-DF2 single points on 4 structures in the DFT code, with a search for lower electronic states (112 atoms): 482 s on 16 vCPUs (Intel Xeon).", "RPBE single points on 4 structures in the DFT code, with a search for lower electronic states (112 atoms): 188 s on 16 vCPUs (Intel Xeon).", "HSE06-D3(BJ) single points on 4 structures in the DFT code, with a search for lower electronic states (112 atoms): 75 s on one H100.", "ωB97M-V single points on 4 structures in the DFT code, with a search for lower electronic states (112 atoms): 154 s on one H100.", "search for bound states with the learned potential PET-MAD and D3(BJ) (112 atoms): 285 s on 16 vCPUs (AMD EPYC).", "ωB97M-V single point, with a search for lower electronic states, 3 runs (108 atoms): 36 to 40 s each on one H200.", "HSE06-D3(BJ) single point, with a search for lower electronic states, 2 runs (108 atoms): 14 to 15 s each on one H200.", "r²SCAN+rVV10 relaxation of a molecule in the DFT code, with the learned potential OrbMol-v2 choosing the steps, 2 runs (4 atoms): 14 to 22 s each on 16 vCPUs (AMD EPYC)."]}